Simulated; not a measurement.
{"formula": "SrMgGe", "space_group": "Pnma", "property": "point defect", "of": {"defect": "Li on Sr's site"}, "method": {"name": "DD-RSH-CAM supercell at one k-point, with the atoms held where r²SCAN left them after a search in PBEsol, and corrected for its size", "program": "VASP 6.6.1, with our DFT code for the band gap and the permittivities, and pydefect 0.10.1 for the correction", "known_error": "Four deep acceptors' levels were 0.4 to 1.2 eV deeper than measured."}, "notes": ["Those differ slightly, which adds to the error of any difference between the runs, and can by itself fail a check.", "Charges from +1 to −1 were calculated, in a supercell of 48 atoms whose images lie 11.6 Å apart. There, at one mean-value k-point, away from Γ, VASP relaxed eight defect structures with PBEsol, and then, with r²SCAN, the best at each charge that the defect held. A relaxation stops, often at its first step in the second functional, once it is predicted to gain under 4 meV more in the first or 8 meV in the second, and that gain is counted. One that runs out of steps may have up to 50 meV left. The size correction (after Kumagai and Oba) uses a static permittivity of 23 to 31 by axis, from our DFT code's perturbation theory with r²SCAN. That functional gives this crystal a direct gap of only 0.32 eV, so the permittivity is a rough one, from a coarse k-mesh that avoids the points of high symmetry.", "Only the nearest neighbours are listed, so longer bonds may be left out.", "A shallow level's depth isn't the hybrid's own, since the model takes its mass and permittivity from the study in r²SCAN.", "The remaining notes are on the crystal's structure and ground state.", "A real form can lie above another if it is made at high pressure or temperature. DFT can also misrank two forms, as r²SCAN puts rutile above anatase, and hcp Co above bcc."], "caution": "Some of these results are doubtful; see the notes after them.", "structure": {"cell": {"a": 7.842, "b": 4.605, "c": 8.567}, "sites": [["Sr", "4c", 0.0151, 0.25, 0.1834], ["Mg", "4c", 0.1413, 0.25, 0.5629], ["Ge", "4c", 0.2803, 0.25, 0.8914]], "relaxed_in": "r²SCAN", "starting_structure": "a calculated one from the Materials Project"}, "values": {"host_band_gap_eV": 0.3, "stable_charges": [0, -1], "transition_levels": [{"charges": "0/-1", "above_valence_band_eV": 0.0, "below_conduction_band_eV": 0.3, "kind": "shallow acceptor"}]}, "ground_state": {"method": "r²SCAN", "program": "our DFT code", "energy_above_hull_meV_per_atom": 11, "magnetic_order": "none"}, "notes_on_the_results": {"notes": ["VASP then ran DD-RSH-CAM on two of the defect's structures and on the perfect cell, with the atoms held. Those are the states that were stable in r²SCAN or might become so, and the hybrid hasn't tested any other charge. The valence-band top is the perfect cell's highest level, moved by r²SCAN's step from its k-point to the true top, and the gap of 0.3 eV is DD-RSH-CAM's by our DFT code. DD-RSH-CAM's share of exact exchange falls from 100% at short range to 6% at long range, which is the inverse of the crystal's electronic permittivity, and is half way between at 0.4 Å.", "As the Fermi level rises through the gap, the defect's charge goes from 0 to −1. (0/−1) is shallow: no deeper state of its hole was found, and a hydrogen-like model with a calculated band mass of 0.42 free-electron masses binds it by under 0.01 eV. No positive state was found to be stable in the gap.", "Counting from the valence-band top, the study from r²SCAN's energies, in HSE06's gap of 0.4 eV, has (0/−1) shallow, under 0.01 eV from the valence-band top by a hydrogen-like model.", "At a charge of −1, it has 5 Ge at 2.99 to 3.50 Å, 6 Mg at 3.31 to 3.64 Å and 2 Sr at 3.73 Å, where Sr had 5 Ge at 3.25 to 3.33 Å, 6 Mg at 3.40 to 3.69 Å and 2 Sr at 3.90 Å, and lies 0.3 Å off the site.", "In DD-RSH-CAM some of the charge is in a band at a charge of 0, so that state is left out.", "These further numbers aren't settled. A state at a charge of 0 isn't counted, since some of the charge is in a band. If it is counted, then by DD-RSH-CAM's own states, at 0 and −1, (0/−1) lies 0.05 eV inside the valence band. The energy of so spread a hole depends on the cell. At its one k-point, the perfect crystal's highest filled level lies 0.29 eV below the valence-band top, and the hole gains up to 0.11 eV by exchange with itself.", "The remaining notes are on the crystal's structure and ground state.", "The crystal lies 11 meV per atom above another structure of this formula, one built by analogy with a form of BaMgGe, in space group P4/nmm.", "In r²SCAN, a gap as narrow as this crystal's is often half the real one, or less."]}, "run_times": {"this_property": ["Our DFT code, r²SCAN DFPT permittivity and Born charges with their ground state (12 atoms, 128 k-points, 686-point k-mesh for the density and further k-points of its own for the field's response): 86 s on 16 vCPUs (AMD EPYC).", "Our DFT code, RPA@r²SCAN dielectric matrix at one q-point with its ground state (12 atoms, 2 k-points, 1,290 empty bands, 150 eV screening cutoff): 31 s on 16 vCPUs (AMD EPYC).", "Our DFT code, DD-RSH-CAM single point (12 atoms, 54 k-points): 98 s on 16 vCPUs (AMD EPYC).", "Our DFT code, DD-RSH-CAM's screened stand-in single point with band energies (12 atoms, 54 k-points, bands at 4 k-points): 2.4 min on 16 vCPUs (AMD EPYC).", "Our DFT code, r²SCAN single point (12 atoms, 45 k-points): 9 s on 4 vCPUs (AMD EPYC).", "Our DFT code, HSE06 single point with band energies (12 atoms, 54 k-points, bands at 4 k-points): 85 s on 16 vCPUs (AMD EPYC).", "Our DFT code, r²SCAN single point with band energies (12 atoms, 72 k-points, bands at 4 k-points): 10 s on 4 vCPUs (AMD EPYC).", "Our DFT code, r²SCAN DFPT permittivity and Born charges with their ground state (12 atoms, 45 k-points): 1.7 min on 16 vCPUs (AMD EPYC).", "Our DFT code, r²SCAN DFPT Γ-point phonons with their ground state (12 atoms, 45 k-points): 11 min on 16 vCPUs (AMD EPYC).", "pydefect, finite-size charge corrections, 8 runs: 2 to 4 s each on 4 vCPUs, summing to 23 s.", "Its runs, timed or not, include those on the perfect crystal, and the semilocal search for the defect's structures."]}}